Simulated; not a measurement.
{"formula": "C4H16Cl4CuN2O2", "space_group": "C2/c", "property": "refractive index and optical absorption", "method": {"name": "r²SCAN+rVV10 by independent particles, moved to HSE06's gap, without excitons, local fields, phonons or spin–orbit coupling", "program": "dft", "known_error": "We have no test on magnets, and in our tests on 54 other crystals with direct gaps over 1.2 eV, it missed the refractive index measured below the gap by 3% on average."}, "notes": ["But for a few atoms, the crystal's cell is nearly 2 copies of a smaller one. The smaller cell's bands and phonon branches are folded into this one's zone, so a gap may be direct, or a state or mode lie at Γ, only by that folding.", "The onsets share the error of HSE06's gap. In our tests on nine magnetic oxides of copper, HSE06's gap was always wider than the measured one, by 1.4 eV on average.", "Coordinates of k are in the reciprocal axes of the conventional cell.", "The remaining notes are on the crystal's structure and ground state.", "r²SCAN binds monovalent Cu in halides too weakly against divalent Cu and the metal, by 0.3 to 0.5 eV for each Cu atom in our tests against measurement. So it makes the real CuCl, CuBr and CuI unstable, and halides with less Cu too stable.", "Without a U, the gap in r²SCAN+rVV10 of a compound with moments on an open d shell can be several times too narrow.", "r²SCAN+rVV10 can choose the wrong magnetic order, or give one to a crystal that really has none."], "caution": "Some of these results are doubtful; see the notes after them.", "structure": {"cell": {"a": 10.463, "b": 7.062, "c": 16.494, "beta": 103.96}, "sites": [["N", "8f", 0.2449, 0.2498, 0.0857], ["H", "8f", 0.0378, 0.0906, 0.6532], ["H", "8f", 0.0778, 0.2996, 0.6739], ["H", "8f", 0.1011, 0.4131, 0.0058], ["H", "8f", 0.1113, 0.0688, 0.0078], ["H", "8f", 0.1546, 0.2444, 0.8847], ["H", "8f", 0.1928, 0.2484, 0.1311], ["H", "8f", 0.2292, 0.4543, 0.5725], ["H", "8f", 0.2473, 0.0468, 0.5755], ["Cu", "4e", 0, 0.3467, 0.25], ["C", "8f", 0.2069, 0.4214, 0.0326], ["C", "8f", 0.2172, 0.0741, 0.0344], ["O", "8f", 0.0148, 0.2197, 0.6356], ["Cl", "8f", 0.0412, 0.2323, 0.3801], ["Cl", "8f", 0.1988, 0.473, 0.251]], "relaxed_in": "r²SCAN+rVV10", "starting_structure": "a measured one from the Crystallography Open Database"}, "values": {"refractive_index_at_long_wavelengths": 1.64, "electronic_permittivity": 2.68, "refractive_index_at_589_nm": 1.67, "refractive_index_at_589_nm_by_polarisation": {"along b": 1.63, "at 6° from c": 1.67, "nearly perpendicular to the bc plane": 1.7}, "birefringence_at_long_wavelengths": 0.055, "birefringence_at_589_nm": 0.071, "abbe_number": 23, "onset_of_direct_absorption_at_1_per_μm_eV": 3.15, "onset_above_band_gap_eV": 0.29, "onset_of_direct_absorption_at_10_per_μm_eV": 4.04, "direct_absorption_at_589_nm_per_μm": 0, "efficiency_of_an_ideal_solar_cell_0.5_μm_thick_by_direct_absorption_percent": 2.2}, "ground_state": {"method": "r²SCAN+rVV10", "program": "dft", "energy_above_hull_meV_per_atom": 87, "magnetic_order": "ferromagnetic", "kind_of_order_is_decided_in_this_method": false}, "notes_on_the_results": {"notes": ["Every transition is moved up by 1.85 eV, which makes the least direct gap 3.15 eV, as in HSE06. The band gap in HSE06 is 2.87 eV, and without a phonon or the flip of a spin nothing is absorbed between the two.", "The transition across r²SCAN+rVV10's least direct gap, at the zone-boundary point k = (1, 0, 0), is forbidden or nearly so: its Kane energy 2|p|²/m is under 0.01 eV. The first transition at that point whose mean Kane energy is 1 eV or more lies 2.56 eV higher.", "The polarisations' onsets lie close together: their spread, from where one reaches 1 per μm to where all do, is 0.04 eV.", "Up to 10 eV, the mean ε₂, smoothed by 0.1 eV, has peaks of 0.65 at 4.1 eV, 0.65 at 5.1 eV, 1.5 at 5.7 eV and 0.40 at 6.7 eV.", "Sunlight (AM1.5G) offers 2.6 mA/cm² above the band gap of 2.87 eV, of which a film 500 nm thick on a mirror, with no reflection at its front, absorbs 1.0 by direct transitions. With only the radiative loss of a perfect absorber with that gap, a film's efficiency would be 2.2%. That is as uncertain as the absorption near the edge.", "The shift exceeds the gap that it corrects, so the strength of the absorption near the edge is uncertain. Where that absorption is strong, the index is uncertain too, even at long wavelengths. In a magnet one shift for all transitions is crude, and those within an ion's own shell, which colour many such crystals, are missing.", "The remaining notes are on the crystal's structure and ground state.", "Its volume ends 6% smaller than in the measured structure from which it began. The calculation leaves out thermal and zero-point expansion.", "The magnetic order is undecided, since the lowest states are too close to rank with confidence."]}, "run_times": {"this_property": ["HSE06 single point with band energies (58 atoms, 15 k-points, bands at 5 k-points, spin-polarised): 2.8 min on 16 vCPUs (Intel Xeon).", "r²SCAN+rVV10 single point with independent-particle optics (58 atoms, 72 k-points, 36-point k-mesh for the optics, 244 bands, k·p interpolation between the k-points, spin-polarised): 2.1 min on 16 vCPUs (Intel Xeon).", "r²SCAN+rVV10 single point with independent-particle optics (58 atoms, 72 k-points, 1 k-point for the optics, 70 empty bands, spin-polarised): 57 s on 16 vCPUs (AMD EPYC).", "Together these used 93 vCPU-minutes."]}}